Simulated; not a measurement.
{"material": "amorphous P₀.₆Zr₀.₄O₂.₃ on 4H-SiC", "family": "amorphous insulators on GaN and silicon carbide", "design": {"channel": "4H-SiC", "host": "P", "guest": "Zr", "share": 0.4, "nitrogen": 0}, "what": "one periodic stack of amorphous P₀.₆Zr₀.₄O₂.₃ and 4H-SiC(0001), with two interfaces", "formula": "Zr12C120H24O81P18Si120", "method": "Quenched from the melt with the learned potential PET-MAD, and partly relaxed in r²SCAN with the channel's inner planes held. The barriers use this stack's line-up, HSE06 edges for the channel, and dielectric-dependent PBE0 edges for the vibrating glass. The channel is two mirrored halves, whose backs are capped with hydrogen and face each other across a gap.", "check_against_measurements": {"summary": "Barriers for holes were compared with 18 photoemission values from three groups, mostly of simple oxides on GaN. A change of insulator within one group's values was 0.63 eV off, against 1.03 eV for predicting no change, but among the metal oxides alone it was hardly better than predicting no change. Barriers for electrons failed the same check (1.6 eV off, no better than no change), and oxynitrides, the interface's own dipole and the other properties are unchecked.", "properties": {"barrier for holes": {"bar": "missed, with an error in a change of 0.63 eV, where 0.5 was allowed and predicting no change gives 1.03", "least_change_taken_as_resolved": "0.65 eV"}}, "failed": {"barrier for electrons": "an error in a change of 1.63 eV, against a bar of 0.50 and 1.60 for predicting no change"}}, "known_limit": "Against 12 measured cases on GaN and SiC, ten of this method's conduction edges were within about 0.8 eV, as often high as low. MgO's was about 3 eV too low, and that of an oxide of Al and Ti 1.5 eV too high. So a change in the barrier for electrons between insulators was no better than predicting none.", "caveats": ["By our own rule, a cell is partly crystallised if its cations' strongest Bragg peak is over half a perfect crystal's. Glassy ones have 0.15 to 0.4 of it, and some lie between.", "The hybrid's gaps of these glasses can miss those of real films by about 2 eV either way. Silica's is 9.9 eV against a measured 8.9 (Afanas'ev and Stesmans, 2000), and MgO's barriers on GaN are 2.3 eV for holes and 0.1 for electrons, against a measured 1.2 and 2.8 (Supardan and colleagues, 2019)."], "quench_ps": 13.8, "partly_crystallised": false, "strongest_bragg_peak_of_the_cations": 0.416, "barriers_ev": {"electrons": 1.094, "holes": 3.345}, "r2scan_gap_at_one_k_point_ev": 2.399, "largest_force_left_ev_angstrom": 0.096, "structure_from_learned_potential": {"lattice_angstrom": [[9.228, 5.328, 0.0], [-9.228, 5.328, 0.0], [0.0, 0.0, 46.64]], "sites_fractional": [["Si", 0.001, 0.4999, 0.5854], ["Si", 0.1651, 0.8317, 0.589], ["Si", 0.9969, 0.9985, 0.5866], ["Si", 0.1679, 0.3327, 0.5861], ["Si", 0.3294, 0.6632, 0.5885], ["Si", 0.3276, 0.1632, 0.5877], ["Si", 0.4997, 0.5002, 0.5887], ["Si", 0.6656, 0.8335, 0.5879], ["Si", 0.4963, 0.9983, 0.588], ["Si", 0.6618, 0.3293, 0.5879], ["Si", 0.836, 0.6657, 0.5885], ["Si", 0.8328, 0.1685, 0.5894], ["C", 0.167, 0.6678, 0.5735], ["C", 0.3303, 0.9984, 0.5743], ["C", 0.1639, 0.1649, 0.5731], ["C", 0.3345, 0.5006, 0.5741], ["C", 0.4977, 0.8308, 0.5749], ["C", 0.497, 0.3319, 0.5749], ["C", 0.668, 0.6668, 0.5753], ["C", 0.8306, 0.0005, 0.5746], ["C", 0.665, 0.1652, 0.5748], ["C", 0.8301, 0.4965, 0.5743], ["C", 0.9998, 0.8326, 0.5744], ["C", 0.9997, 0.3319, 0.5738], ["Si", 0.1672, 0.6675, 0.5335], ["Si", 0.3324, 0.9994, 0.534], ["Si", 0.1663, 0.1662, 0.5333], ["Si", 0.3338, 0.5005, 0.5337], ["Si", 0.4994, 0.8327, 0.5341], ["Si", 0.4994, 0.333, 0.534], ["Si", 0.667, 0.6669, 0.5342], ["Si", 0.8325, 0.0002, 0.5339], ["Si", 0.6665, 0.1665, 0.5341], ["Si", 0.8323, 0.4992, 0.5337], ["Si", 0.0003, 0.8331, 0.5339], ["Si", 0.9996, 0.3326, 0.5335], ["C", 0.1667, 0.5, 0.5202], ["C", 0.3333, 0.8333, 0.5202], ["C", 0.1667, 1.0, 0.5202], ["C", 0.3333, 0.3333, 0.5202], ["C", 0.5, 0.6667, 0.5202], ["C", 0.5, 0.1667, 0.5202], ["C", 0.6667, 0.5, 0.5202], ["C", 0.8333, 0.8333, 0.5202], ["C", 0.6667, 1.0, 0.5202], ["C", 0.8333, 0.3333, 0.5202], ["C", 0.0, 0.6667, 0.5202], ["C", 0.0, 0.1667, 0.5202], ["Si", 0.1667, 0.5, 0.4796], ["Si", 0.3333, 0.8333, 0.4796], ["Si", 0.1667, 1.0, 0.4796], ["Si", 0.3333, 0.3333, 0.4796], ["Si", 0.5, 0.6667, 0.4796], ["Si", 0.5, 0.1667, 0.4796], ["Si", 0.6667, 0.5, 0.4796], ["Si", 0.8333, 0.8333, 0.4796], ["Si", 0.6667, 1.0, 0.4796], ["Si", 0.8333, 0.3333, 0.4796], ["Si", 0.0, 0.6667, 0.4796], ["Si", 0.0, 0.1667, 0.4796], ["C", 0.1667, 0.6667, 0.4661], ["C", 0.3333, 0.0, 0.4661], ["C", 0.1667, 0.1667, 0.4661], ["C", 0.3333, 0.5, 0.4661], ["C", 0.5, 0.8333, 0.4661], ["C", 0.5, 0.3333, 0.4661], ["C", 0.6667, 0.6667, 0.4661], ["C", 0.8333, 0.0, 0.4661], ["C", 0.6667, 0.1667, 0.4661], ["C", 0.8333, 0.5, 0.4661], ["C", 0.0, 0.8333, 0.4661], ["C", 0.0, 0.3333, 0.4661], ["Si", 0.1667, 0.6667, 0.4256], ["Si", 0.3333, 0.0, 0.4256], ["Si", 0.1667, 0.1667, 0.4256], ["Si", 0.3333, 0.5, 0.4256], ["Si", 0.5, 0.8333, 0.4256], ["Si", 0.5, 0.3333, 0.4256], ["Si", 0.6667, 0.6667, 0.4256], ["Si", 0.8333, 0.0, 0.4256], ["Si", 0.6667, 0.1667, 0.4256], ["Si", 0.8333, 0.5, 0.4256], ["Si", 0.0, 0.8333, 0.4256], ["Si", 0.0, 0.3333, 0.4256], ["C", 1.0, 0.5, 0.4122], ["C", 0.1667, 0.8333, 0.4122], ["C", 0.0, 0.0, 0.4122], ["C", 0.1667, 0.3333, 0.4122], ["C", 0.3333, 0.6667, 0.4122], ["C", 0.3333, 0.1667, 0.4122], ["C", 0.5, 0.5, 0.4122], ["C", 0.6667, 0.8333, 0.4122], ["C", 0.5, 1.0, 0.4122], ["C", 0.6667, 0.3333, 0.4122], ["C", 0.8333, 0.6667, 0.4122], ["C", 0.8333, 0.1667, 0.4122], ["Si", 1.0, 0.5, 0.3716], ["Si", 0.1667, 0.8333, 0.3716], ["Si", 0.0, 0.0, 0.3716], ["Si", 0.1667, 0.3333, 0.3716], ["Si", 0.3333, 0.6667, 0.3716], ["Si", 0.3333, 0.1667, 0.3716], ["Si", 0.5, 0.5, 0.3716], ["Si", 0.6667, 0.8333, 0.3716], ["Si", 0.5, 1.0, 0.3716], ["Si", 0.6667, 0.3333, 0.3716], ["Si", 0.8333, 0.6667, 0.3716], ["Si", 0.8333, 0.1667, 0.3716], ["C", 0.1667, 0.6667, 0.3581], ["C", 0.3333, 0.0, 0.3581], ["C", 0.1667, 0.1667, 0.3581], ["C", 0.3333, 0.5, 0.3581], ["C", 0.5, 0.8333, 0.3581], ["C", 0.5, 0.3333, 0.3581], ["C", 0.6667, 0.6667, 0.3581], ["C", 0.8333, 0.0, 0.3581], ["C", 0.6667, 0.1667, 0.3581], ["C", 0.8333, 0.5, 0.3581], ["C", 0.0, 0.8333, 0.3581], ["C", 0.0, 0.3333, 0.3581], ["H", 0.1667, 0.6667, 0.3352], ["H", 0.3333, 0.0, 0.3352], ["H", 0.1667, 0.1667, 0.3352], ["H", 0.3333, 0.5, 0.3352], ["H", 0.5, 0.8333, 0.3352], ["H", 0.5, 0.3333, 0.3352], ["H", 0.6667, 0.6667, 0.3352], ["H", 0.8333, 0.0, 0.3352], ["H", 0.6667, 0.1667, 0.3352], ["H", 0.8333, 0.5, 0.3352], ["H", 0.0, 0.8333, 0.3352], ["H", 0.0, 0.3333, 0.3352], ["Si", 0.0002, 0.5052, 0.0001], ["Si", 0.1648, 0.8338, 0.0002], ["Si", 0.9986, 0.0061, 0.999], ["Si", 0.1627, 0.3318, 0.9983], ["Si", 0.338, 0.6658, 0.9982], ["Si", 0.3295, 0.1702, 0.0005], ["Si", 0.502, 0.4968, 0.0001], ["Si", 0.6699, 0.8333, 0.9995], ["Si", 0.5071, 0.0148, 0.9977], ["Si", 0.6691, 0.3345, 0.0023], ["Si", 0.8358, 0.6691, 0.0019], ["Si", 0.8328, 0.1691, 0.0046], ["C", 0.1705, 0.6688, 0.0125], ["C", 0.3334, 0.0013, 0.0115], ["C", 0.1637, 0.1685, 0.0139], ["C", 0.3336, 0.4989, 0.0124], ["C", 0.5026, 0.8394, 0.0104], ["C", 0.5004, 0.3319, 0.0144], ["C", 0.6675, 0.6668, 0.0134], ["C", 0.8318, 0.9987, 0.0145], ["C", 0.6655, 0.1685, 0.0157], ["C", 0.835, 0.5028, 0.0145], ["C", 0.0013, 0.8383, 0.0135], ["C", 0.0024, 0.3402, 0.0138], ["Si", 0.1677, 0.6667, 0.0536], ["Si", 0.3335, 0.0001, 0.0533], ["Si", 0.1659, 0.1672, 0.0539], ["Si", 0.3329, 0.4994, 0.0533], ["Si", 0.5005, 0.8349, 0.0529], ["Si", 0.4997, 0.333, 0.0544], ["Si", 0.6667, 0.6667, 0.054], ["Si", 0.833, 0.9988, 0.0544], ["Si", 0.6653, 0.1662, 0.0551], ["Si", 0.8337, 0.5002, 0.0546], ["Si", 0.0006, 0.835, 0.054], ["Si", 0.0015, 0.3356, 0.0542], ["C", 0.1667, 0.5, 0.0674], ["C", 0.3333, 0.8333, 0.0674], ["C", 0.1667, 1.0, 0.0674], ["C", 0.3333, 0.3333, 0.0674], ["C", 0.5, 0.6667, 0.0674], ["C", 0.5, 0.1667, 0.0674], ["C", 0.6667, 0.5, 0.0674], ["C", 0.8333, 0.8333, 0.0674], ["C", 0.6667, 1.0, 0.0674], ["C", 0.8333, 0.3333, 0.0674], ["C", 0.0, 0.6667, 0.0674], ["C", 0.0, 0.1667, 0.0674], ["Si", 0.1667, 0.5, 0.108], ["Si", 0.3333, 0.8333, 0.108], ["Si", 0.1667, 1.0, 0.108], ["Si", 0.3333, 0.3333, 0.108], ["Si", 0.5, 0.6667, 0.108], ["Si", 0.5, 0.1667, 0.108], ["Si", 0.6667, 0.5, 0.108], ["Si", 0.8333, 0.8333, 0.108], ["Si", 0.6667, 1.0, 0.108], ["Si", 0.8333, 0.3333, 0.108], ["Si", 0.0, 0.6667, 0.108], ["Si", 0.0, 0.1667, 0.108], ["C", 0.1667, 0.6667, 0.1215], ["C", 0.3333, 0.0, 0.1215], ["C", 0.1667, 0.1667, 0.1215], ["C", 0.3333, 0.5, 0.1215], ["C", 0.5, 0.8333, 0.1215], ["C", 0.5, 0.3333, 0.1215], ["C", 0.6667, 0.6667, 0.1215], ["C", 0.8333, 0.0, 0.1215], ["C", 0.6667, 0.1667, 0.1215], ["C", 0.8333, 0.5, 0.1215], ["C", 0.0, 0.8333, 0.1215], ["C", 0.0, 0.3333, 0.1215], ["Si", 0.1667, 0.6667, 0.162], ["Si", 0.3333, 0.0, 0.162], ["Si", 0.1667, 0.1667, 0.162], ["Si", 0.3333, 0.5, 0.162], ["Si", 0.5, 0.8333, 0.162], ["Si", 0.5, 0.3333, 0.162], ["Si", 0.6667, 0.6667, 0.162], ["Si", 0.8333, 0.0, 0.162], ["Si", 0.6667, 0.1667, 0.162], ["Si", 0.8333, 0.5, 0.162], ["Si", 0.0, 0.8333, 0.162], ["Si", 0.0, 0.3333, 0.162], ["C", 1.0, 0.5, 0.1753], ["C", 0.1667, 0.8333, 0.1753], ["C", 0.0, 0.0, 0.1753], ["C", 0.1667, 0.3333, 0.1753], ["C", 0.3333, 0.6667, 0.1753], ["C", 0.3333, 0.1667, 0.1753], ["C", 0.5, 0.5, 0.1753], ["C", 0.6667, 0.8333, 0.1753], ["C", 0.5, 1.0, 0.1753], ["C", 0.6667, 0.3333, 0.1753], ["C", 0.8333, 0.6667, 0.1753], ["C", 0.8333, 0.1667, 0.1753], ["Si", 1.0, 0.5, 0.2159], ["Si", 0.1667, 0.8333, 0.2159], ["Si", 0.0, 0.0, 0.2159], ["Si", 0.1667, 0.3333, 0.2159], ["Si", 0.3333, 0.6667, 0.2159], ["Si", 0.3333, 0.1667, 0.2159], ["Si", 0.5, 0.5, 0.2159], ["Si", 0.6667, 0.8333, 0.2159], ["Si", 0.5, 1.0, 0.2159], ["Si", 0.6667, 0.3333, 0.2159], ["Si", 0.8333, 0.6667, 0.2159], ["Si", 0.8333, 0.1667, 0.2159], ["C", 0.1667, 0.6667, 0.2295], ["C", 0.3333, 0.0, 0.2295], ["C", 0.1667, 0.1667, 0.2295], ["C", 0.3333, 0.5, 0.2295], ["C", 0.5, 0.8333, 0.2295], ["C", 0.5, 0.3333, 0.2295], ["C", 0.6667, 0.6667, 0.2295], ["C", 0.8333, 0.0, 0.2295], ["C", 0.6667, 0.1667, 0.2295], ["C", 0.8333, 0.5, 0.2295], ["C", 0.0, 0.8333, 0.2295], ["C", 0.0, 0.3333, 0.2295], ["H", 0.1667, 0.6667, 0.2524], ["H", 0.3333, 0.0, 0.2524], ["H", 0.1667, 0.1667, 0.2524], ["H", 0.3333, 0.5, 0.2524], ["H", 0.5, 0.8333, 0.2524], ["H", 0.5, 0.3333, 0.2524], ["H", 0.6667, 0.6667, 0.2524], ["H", 0.8333, 0.0, 0.2524], ["H", 0.6667, 0.1667, 0.2524], ["H", 0.8333, 0.5, 0.2524], ["H", 0.0, 0.8333, 0.2524], ["H", 0.0, 0.3333, 0.2524], ["O", 0.3201, 0.1804, 0.9663], ["O", 0.7387, 0.73, 0.9169], ["O", 0.5534, 0.3308, 0.7924], ["P", 0.6596, 0.4811, 0.7874], ["Zr", 0.5187, 0.5096, 0.6656], ["Zr", 0.3435, 0.8456, 0.6509], ["O", 0.974, 0.9813, 0.734], ["O", 0.3508, 0.9507, 0.6869], ["P", 0.3561, 0.6382, 0.9293], ["P", 0.4997, 0.5192, 0.7414], ["Zr", 0.163, 0.4731, 0.6534], ["O", 0.786, 0.0617, 0.7634], ["O", 0.9981, 0.5379, 0.964], ["O", 0.3586, 0.3769, 0.7524], ["O", 0.5041, 0.5053, 0.6236], ["O", 0.0649, 0.7773, 0.8632], ["O", 0.7885, 0.7541, 0.8533], ["O", 0.316, 0.6537, 0.6237], ["O", 0.2142, 0.3961, 0.8122], ["Zr", 0.3619, 0.9448, 0.7278], ["P", 0.291, 0.6109, 0.7439], ["O", 0.3357, 0.9275, 0.8737], ["O", 0.6551, 0.2063, 0.6706], ["P", 0.1187, 0.175, 0.8866], ["P", 0.2265, 0.8337, 0.8533], ["P", 0.6625, 0.8421, 0.6567], ["O", 0.8352, 0.1786, 0.624], ["O", 0.6759, 0.8119, 0.9644], ["O", 0.2275, 0.0301, 0.7297], ["O", 0.8292, 0.1742, 0.9708], ["O", 0.3509, 0.6585, 0.9634], ["O", 0.0162, 0.3636, 0.8413], ["Zr", 0.1307, 0.544, 0.8122], ["Zr", 0.9434, 0.1583, 0.9407], ["P", 0.9941, 0.6739, 0.9516], ["O", 0.1754, 0.3319, 0.6213], ["O", 0.162, 0.2377, 0.8556], ["O", 0.9515, 0.4171, 0.6693], ["Zr", 0.1434, 0.1422, 0.6466], ["O", 0.1394, 0.3142, 0.9637], ["P", 0.7024, 0.7222, 0.8246], ["O", 0.8595, 0.669, 0.9666], ["O", 0.0236, 0.0076, 0.886], ["O", 0.1649, 0.8209, 0.6244], ["O", 0.5583, 0.4988, 0.7145], ["O", 0.3629, 0.5019, 0.9228], ["O", 0.7511, 0.2764, 0.7535], ["O", 0.7756, 0.9749, 0.9222], ["O", 0.4518, 0.6361, 0.7391], ["O", 0.0834, 0.9405, 0.7866], ["O", 0.256, 0.2132, 0.9026], ["Zr", 0.9196, 0.7927, 0.8864], ["O", 0.2251, 0.6946, 0.8424], ["O", 0.2401, 0.9243, 0.824], ["O", 0.5993, 0.5683, 0.7679], ["O", 0.7201, 0.5841, 0.8136], ["O", 0.3049, 0.1563, 0.6224], ["O", 0.2855, 0.7221, 0.7258], ["O", 0.1333, 0.8081, 0.9644], ["P", 0.625, 0.2095, 0.9432], ["O", 0.9835, 0.0187, 0.9646], ["O", 0.2931, 0.9073, 0.7717], ["O", 0.2472, 0.6614, 0.9154], ["O", 0.7334, 0.4767, 0.6668], ["O", 0.668, 0.837, 0.6234], ["P", 0.1071, 0.0431, 0.7154], ["O", 0.3334, 0.4911, 0.6753], ["O", 0.8278, 0.169, 0.7138], ["O", 0.0342, 0.2376, 0.9009], ["Zr", 0.8463, 0.1965, 0.6675], ["O", 0.9959, 0.0042, 0.6218], ["O", 0.163, 0.6632, 0.6678], ["O", 0.7404, 0.2104, 0.9256], ["O", 0.266, 0.6078, 0.7752], ["O", 0.8565, 0.6611, 0.6229], ["P", 0.1716, 0.8658, 0.7933], ["O", 0.7872, 0.9803, 0.6683], ["O", 0.6793, 0.7179, 0.6689], ["O", 0.526, 0.2489, 0.9264], ["O", 0.6505, 0.3198, 0.6237], ["O", 0.095, 0.2334, 0.7645], ["O", 0.0786, 0.7018, 0.7962], ["O", 0.7948, 0.8421, 0.8026], ["O", 0.4816, 0.9893, 0.6224], ["P", 0.0904, 0.2822, 0.8302], ["O", 0.5205, 0.77, 0.9221], ["O", 0.1787, 0.2219, 0.7148], ["O", 0.0611, 0.2523, 0.6683], ["O", 0.0904, 0.0074, 0.6839], ["P", 0.6282, 0.3184, 0.6568], ["O", 0.5173, 0.8232, 0.6663], ["O", 0.979, 0.6877, 0.9202], ["P", 0.1972, 0.3138, 0.7414], ["P", 0.739, 0.1321, 0.7405], ["O", 0.9759, 0.5113, 0.7354], ["O", 0.5083, 0.482, 0.966], ["P", 0.68, 0.8188, 0.9307], ["O", 0.1936, 0.4514, 0.7306], ["O", 0.0111, 0.5043, 0.6204], ["O", 0.7954, 0.5158, 0.7688], ["O", 0.95, 0.417, 0.7873], ["O", 0.6863, 0.3318, 0.9675], ["O", 0.5512, 0.6834, 0.8272], ["O", 0.5299, 0.0633, 0.9626], ["P", 0.8835, 0.4353, 0.7598], ["Zr", 0.9395, 0.0124, 0.7796], ["O", 0.5746, 0.0395, 0.7358], ["Zr", 0.9597, 0.6004, 0.6513], ["Zr", 0.3921, 0.33, 0.9361], ["O", 0.9904, 0.1371, 0.8158], ["O", 0.4797, 0.2963, 0.6656]]}, "structure_after_r2scan": {"lattice_angstrom": [[9.228, 5.328, 0.0], [-9.228, 5.328, 0.0], [0.0, 0.0, 46.64]], "sites_fractional": [["Si", 0.0014, 0.4991, 0.5852], ["Si", 0.1657, 0.8311, 0.5886], ["Si", 0.9974, 0.998, 0.5864], ["Si", 0.168, 0.332, 0.5859], ["Si", 0.3299, 0.6627, 0.588], ["Si", 0.3284, 0.1632, 0.5874], ["Si", 0.5002, 0.4999, 0.5884], ["Si", 0.6663, 0.8329, 0.5876], ["Si", 0.4967, 0.9976, 0.5876], ["Si", 0.6623, 0.329, 0.5876], ["Si", 0.8365, 0.6651, 0.5882], ["Si", 0.833, 0.1678, 0.589], ["C", 0.167, 0.6671, 0.5734], ["C", 0.331, 0.9982, 0.5743], ["C", 0.1642, 0.1645, 0.573], ["C", 0.3346, 0.4998, 0.5741], ["C", 0.4985, 0.8305, 0.5748], ["C", 0.4978, 0.3317, 0.5749], ["C", 0.6684, 0.6665, 0.5752], ["C", 0.8311, 0.9999, 0.5746], ["C", 0.6652, 0.1648, 0.5748], ["C", 0.8304, 0.4957, 0.5743], ["C", 0.0002, 0.8324, 0.5743], ["C", 0.9999, 0.3314, 0.5737], ["Si", 0.1673, 0.6674, 0.5335], ["Si", 0.3324, 0.9994, 0.5339], ["Si", 0.1662, 0.1661, 0.5332], ["Si", 0.3338, 0.5004, 0.5337], ["Si", 0.4994, 0.8325, 0.534], ["Si", 0.4994, 0.3329, 0.534], ["Si", 0.6671, 0.6667, 0.5341], ["Si", 0.8327, 0.0002, 0.5339], ["Si", 0.6664, 0.1663, 0.534], ["Si", 0.8323, 0.499, 0.5337], ["Si", 0.0004, 0.8332, 0.5338], ["Si", 0.9997, 0.3325, 0.5335], ["C", 0.1667, 0.5, 0.5202], ["C", 0.3333, 0.8333, 0.5202], ["C", 0.1667, 1.0, 0.5202], ["C", 0.3333, 0.3333, 0.5202], ["C", 0.5, 0.6667, 0.5202], ["C", 0.5, 0.1667, 0.5202], ["C", 0.6667, 0.5, 0.5202], ["C", 0.8333, 0.8333, 0.5202], ["C", 0.6667, 1.0, 0.5202], ["C", 0.8333, 0.3333, 0.5202], ["C", 0.0, 0.6667, 0.5202], ["C", 0.0, 0.1667, 0.5202], ["Si", 0.1667, 0.5, 0.4796], ["Si", 0.3333, 0.8333, 0.4796], ["Si", 0.1667, 1.0, 0.4796], ["Si", 0.3333, 0.3333, 0.4796], ["Si", 0.5, 0.6667, 0.4796], ["Si", 0.5, 0.1667, 0.4796], ["Si", 0.6667, 0.5, 0.4796], ["Si", 0.8333, 0.8333, 0.4796], ["Si", 0.6667, 1.0, 0.4796], ["Si", 0.8333, 0.3333, 0.4796], ["Si", 0.0, 0.6667, 0.4796], ["Si", 0.0, 0.1667, 0.4796], ["C", 0.1667, 0.6667, 0.4661], ["C", 0.3333, 0.0, 0.4661], ["C", 0.1667, 0.1667, 0.4661], ["C", 0.3333, 0.5, 0.4661], ["C", 0.5, 0.8333, 0.4661], ["C", 0.5, 0.3333, 0.4661], ["C", 0.6667, 0.6667, 0.4661], ["C", 0.8333, 0.0, 0.4661], ["C", 0.6667, 0.1667, 0.4661], ["C", 0.8333, 0.5, 0.4661], ["C", 0.0, 0.8333, 0.4661], ["C", 0.0, 0.3333, 0.4661], ["Si", 0.1667, 0.6667, 0.4256], ["Si", 0.3333, 0.0, 0.4256], ["Si", 0.1667, 0.1667, 0.4256], ["Si", 0.3333, 0.5, 0.4256], ["Si", 0.5, 0.8333, 0.4256], ["Si", 0.5, 0.3333, 0.4256], ["Si", 0.6667, 0.6667, 0.4256], ["Si", 0.8333, 0.0, 0.4256], ["Si", 0.6667, 0.1667, 0.4256], ["Si", 0.8333, 0.5, 0.4256], ["Si", 0.0, 0.8333, 0.4256], ["Si", 0.0, 0.3333, 0.4256], ["C", 1.0, 0.5, 0.4122], ["C", 0.1667, 0.8333, 0.4122], ["C", 0.0, 0.0, 0.4122], ["C", 0.1667, 0.3333, 0.4122], ["C", 0.3333, 0.6667, 0.4122], ["C", 0.3333, 0.1667, 0.4122], ["C", 0.5, 0.5, 0.4122], ["C", 0.6667, 0.8333, 0.4122], ["C", 0.5, 1.0, 0.4122], ["C", 0.6667, 0.3333, 0.4122], ["C", 0.8333, 0.6667, 0.4122], ["C", 0.8333, 0.1667, 0.4122], ["Si", 1.0, 0.5, 0.3716], ["Si", 0.1667, 0.8333, 0.3716], ["Si", 0.0, 0.0, 0.3716], ["Si", 0.1667, 0.3333, 0.3716], ["Si", 0.3333, 0.6667, 0.3716], ["Si", 0.3333, 0.1667, 0.3716], ["Si", 0.5, 0.5, 0.3716], ["Si", 0.6667, 0.8333, 0.3716], ["Si", 0.5, 1.0, 0.3716], ["Si", 0.6667, 0.3333, 0.3716], ["Si", 0.8333, 0.6667, 0.3716], ["Si", 0.8333, 0.1667, 0.3716], ["C", 0.1667, 0.6667, 0.3581], ["C", 0.3333, 0.0, 0.3581], ["C", 0.1667, 0.1667, 0.3581], ["C", 0.3333, 0.5, 0.3581], ["C", 0.5, 0.8333, 0.3581], ["C", 0.5, 0.3333, 0.3581], ["C", 0.6667, 0.6667, 0.3581], ["C", 0.8333, 0.0, 0.3581], ["C", 0.6667, 0.1667, 0.3581], ["C", 0.8333, 0.5, 0.3581], ["C", 0.0, 0.8333, 0.3581], ["C", 0.0, 0.3333, 0.3581], ["H", 0.1667, 0.6667, 0.3352], ["H", 0.3333, 0.0, 0.3352], ["H", 0.1667, 0.1667, 0.3352], ["H", 0.3333, 0.5, 0.3352], ["H", 0.5, 0.8333, 0.3352], ["H", 0.5, 0.3333, 0.3352], ["H", 0.6667, 0.6667, 0.3352], ["H", 0.8333, 0.0, 0.3352], ["H", 0.6667, 0.1667, 0.3352], ["H", 0.8333, 0.5, 0.3352], ["H", 0.0, 0.8333, 0.3352], ["H", 0.0, 0.3333, 0.3352], ["Si", 0.9999, 0.504, 0.0002], ["Si", 0.1647, 0.833, 0.0001], ["Si", 0.9989, 0.0043, 0.9993], ["Si", 0.1641, 0.331, 0.9985], ["Si", 0.3375, 0.6654, 0.998], ["Si", 0.329, 0.1685, 0.0007], ["Si", 0.5018, 0.4967, 0.0], ["Si", 0.6692, 0.8327, 0.9994], ["Si", 0.5061, 0.0139, 0.9976], ["Si", 0.6686, 0.3339, 0.0019], ["Si", 0.8352, 0.6682, 0.0018], ["Si", 0.8325, 0.1687, 0.0037], ["C", 0.1705, 0.6681, 0.0124], ["C", 0.333, 0.0002, 0.0116], ["C", 0.1637, 0.1675, 0.0141], ["C", 0.3337, 0.4991, 0.0123], ["C", 0.5022, 0.8386, 0.0102], ["C", 0.5003, 0.3314, 0.0143], ["C", 0.6674, 0.6666, 0.0132], ["C", 0.8316, 0.9987, 0.0141], ["C", 0.6661, 0.1682, 0.0153], ["C", 0.8343, 0.5018, 0.0143], ["C", 0.001, 0.8371, 0.0135], ["C", 0.0024, 0.3389, 0.0134], ["Si", 0.1677, 0.6665, 0.0536], ["Si", 0.3333, 0.9997, 0.0534], ["Si", 0.1658, 0.1669, 0.054], ["Si", 0.3328, 0.4992, 0.0533], ["Si", 0.5005, 0.8349, 0.0528], ["Si", 0.4997, 0.3328, 0.0542], ["Si", 0.6667, 0.6665, 0.054], ["Si", 0.8329, 0.9989, 0.0542], ["Si", 0.6655, 0.1661, 0.0548], ["Si", 0.8334, 0.4999, 0.0545], ["Si", 0.0004, 0.8348, 0.054], ["Si", 0.0014, 0.3353, 0.054], ["C", 0.1667, 0.5, 0.0674], ["C", 0.3333, 0.8333, 0.0674], ["C", 0.1667, 1.0, 0.0674], ["C", 0.3333, 0.3333, 0.0674], ["C", 0.5, 0.6667, 0.0674], ["C", 0.5, 0.1667, 0.0674], ["C", 0.6667, 0.5, 0.0674], ["C", 0.8333, 0.8333, 0.0674], ["C", 0.6667, 1.0, 0.0674], ["C", 0.8333, 0.3333, 0.0674], ["C", 0.0, 0.6667, 0.0674], ["C", 0.0, 0.1667, 0.0674], ["Si", 0.1667, 0.5, 0.108], ["Si", 0.3333, 0.8333, 0.108], ["Si", 0.1667, 1.0, 0.108], ["Si", 0.3333, 0.3333, 0.108], ["Si", 0.5, 0.6667, 0.108], ["Si", 0.5, 0.1667, 0.108], ["Si", 0.6667, 0.5, 0.108], ["Si", 0.8333, 0.8333, 0.108], ["Si", 0.6667, 1.0, 0.108], ["Si", 0.8333, 0.3333, 0.108], ["Si", 0.0, 0.6667, 0.108], ["Si", 0.0, 0.1667, 0.108], ["C", 0.1667, 0.6667, 0.1215], ["C", 0.3333, 0.0, 0.1215], ["C", 0.1667, 0.1667, 0.1215], ["C", 0.3333, 0.5, 0.1215], ["C", 0.5, 0.8333, 0.1215], ["C", 0.5, 0.3333, 0.1215], ["C", 0.6667, 0.6667, 0.1215], ["C", 0.8333, 0.0, 0.1215], ["C", 0.6667, 0.1667, 0.1215], ["C", 0.8333, 0.5, 0.1215], ["C", 0.0, 0.8333, 0.1215], ["C", 0.0, 0.3333, 0.1215], ["Si", 0.1667, 0.6667, 0.162], ["Si", 0.3333, 0.0, 0.162], ["Si", 0.1667, 0.1667, 0.162], ["Si", 0.3333, 0.5, 0.162], ["Si", 0.5, 0.8333, 0.162], ["Si", 0.5, 0.3333, 0.162], ["Si", 0.6667, 0.6667, 0.162], ["Si", 0.8333, 0.0, 0.162], ["Si", 0.6667, 0.1667, 0.162], ["Si", 0.8333, 0.5, 0.162], ["Si", 0.0, 0.8333, 0.162], ["Si", 0.0, 0.3333, 0.162], ["C", 1.0, 0.5, 0.1753], ["C", 0.1667, 0.8333, 0.1753], ["C", 0.0, 0.0, 0.1753], ["C", 0.1667, 0.3333, 0.1753], ["C", 0.3333, 0.6667, 0.1753], ["C", 0.3333, 0.1667, 0.1753], ["C", 0.5, 0.5, 0.1753], ["C", 0.6667, 0.8333, 0.1753], ["C", 0.5, 1.0, 0.1753], ["C", 0.6667, 0.3333, 0.1753], ["C", 0.8333, 0.6667, 0.1753], ["C", 0.8333, 0.1667, 0.1753], ["Si", 1.0, 0.5, 0.2159], ["Si", 0.1667, 0.8333, 0.2159], ["Si", 0.0, 0.0, 0.2159], ["Si", 0.1667, 0.3333, 0.2159], ["Si", 0.3333, 0.6667, 0.2159], ["Si", 0.3333, 0.1667, 0.2159], ["Si", 0.5, 0.5, 0.2159], ["Si", 0.6667, 0.8333, 0.2159], ["Si", 0.5, 1.0, 0.2159], ["Si", 0.6667, 0.3333, 0.2159], ["Si", 0.8333, 0.6667, 0.2159], ["Si", 0.8333, 0.1667, 0.2159], ["C", 0.1667, 0.6667, 0.2295], ["C", 0.3333, 0.0, 0.2295], ["C", 0.1667, 0.1667, 0.2295], ["C", 0.3333, 0.5, 0.2295], ["C", 0.5, 0.8333, 0.2295], ["C", 0.5, 0.3333, 0.2295], ["C", 0.6667, 0.6667, 0.2295], ["C", 0.8333, 0.0, 0.2295], ["C", 0.6667, 0.1667, 0.2295], ["C", 0.8333, 0.5, 0.2295], ["C", 0.0, 0.8333, 0.2295], ["C", 0.0, 0.3333, 0.2295], ["H", 0.1667, 0.6667, 0.2524], ["H", 0.3333, 0.0, 0.2524], ["H", 0.1667, 0.1667, 0.2524], ["H", 0.3333, 0.5, 0.2524], ["H", 0.5, 0.8333, 0.2524], ["H", 0.5, 0.3333, 0.2524], ["H", 0.6667, 0.6667, 0.2524], ["H", 0.8333, 0.0, 0.2524], ["H", 0.6667, 0.1667, 0.2524], ["H", 0.8333, 0.5, 0.2524], ["H", 0.0, 0.8333, 0.2524], ["H", 0.0, 0.3333, 0.2524], ["O", 0.317, 0.1756, 0.9665], ["O", 0.7419, 0.7328, 0.9169], ["O", 0.5558, 0.3231, 0.7923], ["P", 0.6653, 0.4729, 0.7878], ["Zr", 0.5188, 0.5074, 0.6653], ["Zr", 0.3448, 0.8416, 0.6503], ["O", 0.9865, 0.9753, 0.7348], ["O", 0.3518, 0.9404, 0.6879], ["P", 0.3559, 0.6385, 0.9291], ["P", 0.5076, 0.5169, 0.7418], ["Zr", 0.1616, 0.4702, 0.6531], ["O", 0.794, 0.0507, 0.7626], ["O", 0.9977, 0.5355, 0.9638], ["O", 0.3683, 0.3717, 0.7522], ["O", 0.5038, 0.5042, 0.6233], ["O", 0.068, 0.776, 0.863], ["O", 0.7878, 0.7439, 0.8537], ["O", 0.3168, 0.6537, 0.6233], ["O", 0.2173, 0.3878, 0.8134], ["Zr", 0.3679, 0.9416, 0.7283], ["P", 0.2983, 0.6089, 0.7464], ["O", 0.3387, 0.9274, 0.875], ["O", 0.6554, 0.2034, 0.6701], ["P", 0.1174, 0.1642, 0.8873], ["P", 0.2309, 0.8307, 0.8546], ["P", 0.665, 0.8396, 0.6563], ["O", 0.8361, 0.1781, 0.6237], ["O", 0.6765, 0.8118, 0.9643], ["O", 0.2468, 0.0429, 0.7298], ["O", 0.8315, 0.1751, 0.9695], ["O", 0.3491, 0.6575, 0.963], ["O", 0.0203, 0.356, 0.8426], ["Zr", 0.136, 0.5387, 0.8144], ["Zr", 0.9502, 0.155, 0.9415], ["P", 0.994, 0.6717, 0.952], ["O", 0.1744, 0.3296, 0.6211], ["O", 0.161, 0.2225, 0.8559], ["O", 0.9514, 0.4144, 0.6685], ["Zr", 0.1456, 0.1414, 0.6463], ["O", 0.1464, 0.3134, 0.9634], ["P", 0.7053, 0.7121, 0.8248], ["O", 0.8593, 0.6679, 0.9662], ["O", 0.021, 0.9969, 0.8867], ["O", 0.1667, 0.8198, 0.6241], ["O", 0.5635, 0.501, 0.7142], ["O", 0.3594, 0.5005, 0.9222], ["O", 0.7595, 0.2666, 0.7548], ["O", 0.776, 0.9766, 0.9222], ["O", 0.4589, 0.6336, 0.7414], ["O", 0.0872, 0.9314, 0.788], ["O", 0.2539, 0.2037, 0.9033], ["Zr", 0.9184, 0.782, 0.8872], ["O", 0.2307, 0.6911, 0.8444], ["O", 0.2511, 0.9194, 0.8246], ["O", 0.6111, 0.5629, 0.7676], ["O", 0.729, 0.577, 0.8137], ["O", 0.3061, 0.1567, 0.6221], ["O", 0.2914, 0.7172, 0.7277], ["O", 0.133, 0.8066, 0.9642], ["P", 0.6185, 0.2083, 0.9429], ["O", 0.986, 0.0148, 0.9645], ["O", 0.2946, 0.8996, 0.772], ["O", 0.25, 0.6639, 0.9145], ["O", 0.7355, 0.4751, 0.6665], ["O", 0.6703, 0.8368, 0.6231], ["P", 0.1193, 0.0454, 0.7159], ["O", 0.3335, 0.4882, 0.6749], ["O", 0.8323, 0.1646, 0.7136], ["O", 0.032, 0.2282, 0.9004], ["Zr", 0.8472, 0.1939, 0.6671], ["O", 0.9981, 0.0036, 0.6218], ["O", 0.164, 0.6608, 0.6674], ["O", 0.7282, 0.206, 0.9242], ["O", 0.2737, 0.6054, 0.7777], ["O", 0.8569, 0.6589, 0.6225], ["P", 0.1773, 0.8588, 0.7945], ["O", 0.7896, 0.9778, 0.6679], ["O", 0.6825, 0.715, 0.668], ["O", 0.5184, 0.2494, 0.9267], ["O", 0.6508, 0.3185, 0.6235], ["O", 0.1062, 0.2254, 0.766], ["O", 0.0837, 0.6946, 0.7978], ["O", 0.7985, 0.8332, 0.803], ["O", 0.4818, 0.9868, 0.6222], ["P", 0.0925, 0.2735, 0.8311], ["O", 0.522, 0.7676, 0.9217], ["O", 0.1796, 0.2221, 0.7153], ["O", 0.061, 0.2501, 0.668], ["O", 0.1013, 0.0095, 0.6844], ["P", 0.6301, 0.3173, 0.6566], ["O", 0.5193, 0.8198, 0.6657], ["O", 0.9798, 0.6818, 0.9203], ["P", 0.2053, 0.3104, 0.7429], ["P", 0.7454, 0.1238, 0.7406], ["O", 0.9839, 0.5017, 0.7369], ["O", 0.5075, 0.4833, 0.9658], ["P", 0.6815, 0.8208, 0.9309], ["O", 0.2018, 0.4492, 0.7332], ["O", 0.0123, 0.5027, 0.6203], ["O", 0.8016, 0.5047, 0.7696], ["O", 0.9584, 0.4093, 0.7887], ["O", 0.6847, 0.3314, 0.9669], ["O", 0.552, 0.6673, 0.8258], ["O", 0.5259, 0.0627, 0.9625], ["P", 0.8908, 0.4256, 0.7612], ["Zr", 0.9458, 0.0047, 0.7802], ["O", 0.5812, 0.0317, 0.736], ["Zr", 0.9611, 0.6006, 0.6508], ["Zr", 0.3854, 0.3284, 0.9374], ["O", 0.9909, 0.1312, 0.816], ["O", 0.4815, 0.2951, 0.6654]]}, "definitions": "The barrier for holes is the channel's valence edge less the insulator's, and that for electrons is the insulator's conduction edge less the channel's. By our own rule, the glass's valence edge passes over one filled level for every 20 anions, which in oxides usually puts it 0.2 to 0.7 eV under the highest, and with nitrogen can put it further. Its conduction edge passes over up to as many empty levels that are spread over fewer than ten atoms.", "run_times": ["r²SCAN and HSE06 on the channel's crystal (8 atoms): 8 s on 16 vCPUs (Intel Xeon).", "melt, quench and vibrations of the glass with PET-MAD, 6 runs (99 atoms): 1,820 to 2,513 s each on 4 vCPUs (AMD EPYC).", "r²SCAN relaxation of the glass in the DFT code, 6 runs (99 atoms): 142 to 941 s each on 16 vCPUs (AMD EPYC, Intel Xeon).", "levels of the glass in the DFT code, once with HSE06 and twice with dielectric-dependent PBE0, 6 runs (99 atoms): 174 to 318 s each on 16 vCPUs (AMD EPYC).", "melt and quench of the insulator on the channel with PET-MAD, 10 runs (279 atoms): 937 to 1,573 s each on 16 vCPUs (AMD EPYC, Intel Xeon).", "r²SCAN relaxation of the stack in the DFT code, 10 runs (375 atoms): 216 to 715 s each on 16 vCPUs (Intel Xeon)."]}